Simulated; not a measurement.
{"formula": "Ba2HoSbO6", "space_group": "Fm-3m", "property": "refractive index and optical absorption", "method": {"name": "r²SCAN by independent particles, moved to HSE06's gap, without excitons, local fields, phonons or spin–orbit coupling", "program": "our DFT code"}, "notes": ["If p, d or f levels of Sb form a band edge, spin–orbit coupling mixes them, which can brighten a weak or forbidden transition, though not one that parity forbids. The 4f electrons of Ho are held in the core, so every transition from or to them is missing, and the real crystal can absorb light below these onsets.", "The remaining notes are on the crystal's structure and ground state.", "Ho is calculated as trivalent, with its 4f electrons held in the core, so their moment and levels are left out. Its PAW file is pslibrary's, regenerated with an added f projector that was set by agreement with VASP.", "The gap in r²SCAN is usually too narrow, but the 4f levels that are left out, above all Pr's and Tb's, can really lie inside a wide gap, and make the real one narrower still.", "The ground state's values with spin–orbit coupling are our DFT code's without it, plus the changes that VASP finds in r²SCAN, since our DFT code can't add it with our PAW files that hold 4f electrons in the core."], "values": {"refractive_index_at_long_wavelengths": 1.93, "electronic_permittivity": 3.73, "refractive_index_at_589_nm": 1.96, "abbe_number": 47, "onset_of_direct_absorption_at_1_per_μm_eV": 6.15, "onset_above_band_gap_eV": 0.54, "onset_of_direct_absorption_at_10_per_μm_eV": 6.75, "direct_absorption_at_589_nm_per_μm": 0, "efficiency_of_an_ideal_solar_cell_0.5_μm_thick_by_direct_absorption_percent": 0.0}, "structure": {"cell": {"a": 8.412}, "sites": [["Ba", "8c", 0.25, 0.25, 0.25], ["Ho", "4a", 0, 0, 0], ["Sb", "4b", 0.5, 0.5, 0.5], ["O", "24e", 0.2632, 0, 0]], "relaxed_in": "r²SCAN", "starting_structure": "a calculated one from the Materials Project"}, "ground_state": {"method": "r²SCAN", "program": "our DFT code", "energy_above_hull_meV_per_atom": 0, "magnetic_order_without_4f_moments": "none"}, "notes_on_the_results": {"notes": ["Every transition is moved up by 0.98 eV, which makes the least direct gap 5.61 eV, as in HSE06. That is also its band gap.", "The transition across r²SCAN's least direct gap, at Γ, is forbidden or nearly so: its Kane energy 2|p|²/m is under 0.01 eV. The first transition at that point whose mean Kane energy is 1 eV or more lies 0.53 eV higher.", "Direct absorption that is under 1 per μm, but can still matter in a thick piece, begins at the least direct gap of 5.61 eV.", "Up to 13 eV, the mean ε₂, smoothed, has peaks of 6.0 at 7.9 eV and 4.8 at 10.2 eV.", "The onsets share the error of HSE06's gap. In our tests on crystals other than halides to which it gave 4 to 6 eV, HSE06 missed 14 measured band gaps by 0.4 eV on average, nearly always too narrow, and 28 edges of absorption by as much, either way."], "on_the_method": {"known_error": "We have no test with 4f electrons held in the core, and in our tests on 54 other crystals with direct gaps over 1.2 eV, it missed the refractive index measured below the gap by 3% on average."}}, "run_times": {"this_property": ["Our DFT code, HSE06 single point with band energies (10 atoms, 4×4×4 k-mesh, bands at 1 k-point): 24 s on 16 vCPUs (AMD EPYC).", "Our DFT code, r²SCAN single point with independent-particle optics, 2 runs (10 atoms, 5×5×5 k-mesh): 5 s (1 k-point for the optics, 36 empty bands) and 74 s (47 empty bands) on 4 vCPUs (AMD EPYC).", "Together these used 12 vCPU-minutes."]}}